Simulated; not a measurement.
{"step": "CH2C* → CH2* + C*", "face": "Ir(211)", "about": "Part of a network of reactions for the thermal atomic layer deposition of Ir on itself. The slab was cut from the crystal at rev-vdW-DF2's lattice (a = 3.859 Å), and is 8.5 Å thick, with its lowest 50% of atoms held. It has (111) terraces three atoms wide, between (100) steps. In rev-vdW-DF2's tests of this slab with Cl, CO and an adatom, a finer k-mesh than the energies' moved an energy of adsorption by up to 0.008 eV (0.4%), a wider cell (where the site was the same) by 0.009 eV (0.5%), and more held layers by 0.02 eV (1.2%), where the percentages are of those energies' mean size.", "method": "Plane-wave PAW DFT in our DFT code. rev-vdW-DF2 made the structures and vibrations, from starts that learned potentials proposed, and r²SCAN+rVV10, optB88-vdW and RPBE are single points on those structures. optB88-vdW is close kin to rev-vdW-DF2, so their agreement shows little, and RPBE has no dispersion, so it binds large fragments too weakly. A star marks what is adsorbed. Each fragment is alone in its cell on a clean face, where a film that grows is crowded and rough. Energies are electronic, with no zero-point energy unless they say so. The slab is Ir72, with its lowest 36 atoms held, in a cell of 1.09 nm² by 25 Å, with a dipole correction. Its k-mesh is 2×2 shifted for structures and 3×3 shifted for energies, which are extrapolated from a Gaussian smearing of 0.2 eV. Each energy had a search for lower electronic states. rev-vdW-DF2's also tested for a magnet, and the other methods have spin only where it found one. Wavenumbers are with the slab held still, so by the reduced mass the stretch of a bond to one of its atoms is too low, by up to about half where that atom is much the lighter. Reactants and products are each at their lowest found, and apart, from runs that aren't among those timed here. Atoms count as bonded within 1.22 times the sum of their covalent radii plus 0.1 Å, and hollows of different stacking aren't told apart.", "search": "The learned potential PET-MAD began 18 scans and 40 guesses with the bonds half made, and refined the lowest, which it also tried at 24 other places. Another learned potential climbed from 32 copies of the lowest tops. DFT tried 3 of the lowest paths, and a lower one may exist. Moves between sites and conformers are taken to be faster than the step. One calculator jumped between all these structures, which is the likely cause of any warning on its trajectory's energy.", "known_errors": ["Against 15 barriers of small molecules on Ru, Rh, Ir and NiAl, derived from measurements (three are those of functionals that match molecular beams, one of them RPBE), the mean absolute error was 0.41 eV (46% of the mean size) in rev-vdW-DF2, 0.50 (55%) in r²SCAN+rVV10, 0.35 (39%) in optB88-vdW and 0.16 (18%) in RPBE. On average rev-vdW-DF2 put the 7 from the gas 0.56 eV (77%) too low, the 5 splittings on the surface 0.29 eV (31%) too low and the 3 recombinations 0.28 eV (22%) too high. In rev-vdW-DF2, 29 differences between them of over 0.2 eV (0.87 on average) were 58% off, and 86% had the right sign. So rev-vdW-DF2 missed our pass mark (0.2 eV and 25%, with differences under 50% off and 85% right in sign). RPBE met it. Trends between faces are barely tested. No measured case had a halogen, a precursor or a large ligand, or was on Mo or a silicide.", "A random 162 steps were searched again on PET-MAD alone, about three times as hard and from another seed. In rev-vdW-DF2 its top was over 0.1 eV lower (about 14% of a typical barrier) in 24, and that much higher in 11. Only 10 of the lower ones were converged saddles that lead to the products, and those were at most 0.5 eV lower.", "As a test of the program alone, VASP made r²SCAN+rVV10 single points on the same structures for 1099 steps of smaller fragments without spin. Its barriers differed from our DFT code's by a mean 0.004 eV (0.6% of their mean size), and by at most 0.03."], "outcome": "The top is a saddle that was converged on DFT's forces, with a negative curvature along its mode. DFT relaxations from its two sides gave the structures before and after it. Those could stop at 0.05 eV/Å, so either may be a shelf and no true minimum.", "top_above_the_reactants_eV": {"rev-vdW-DF2": 1.61, "r²SCAN+rVV10": 1.65, "optB88-vdW": 1.62, "RPBE": 1.78, "range": "0.17 eV, 10% of their mean size (0.04 eV without RPBE)"}, "reaction_energy_eV": {"rev-vdW-DF2": 0.0, "r²SCAN+rVV10": -0.09, "optB88-vdW": 0.01, "RPBE": 0.04, "range": "0.13 eV, of values near zero (0.10 eV without RPBE)", "signs": "differ, but only by RPBE's"}, "rates": {"about": "By transition-state theory, at kT/h over the highest in free energy of the top and the two sides, with no tunnelling, diffusion or count of equivalent paths. Where two fragments meet, a constant is per site, and is to be multiplied by both coverages. The adsorbate's atoms vibrate harmonically on a rigid slab, with imaginary modes and those under 50 cm⁻¹ raised to that, which understates the entropy of what is loosely bound.", "°C": [200, 300, 400], "forward": {"rev-vdW-DF2_zero_point_change_to_the_top_eV": -0.1, "rev-vdW-DF2_prefactor_over_the_top_at_300_°C_per_s": "1.2e+13", "log10_rate_constant_per_s": {"rev-vdW-DF2": [-3.1, -0.2, 1.8], "r²SCAN+rVV10": [-3.5, -0.5, 1.5], "optB88-vdW": [-3.2, -0.3, 1.8], "RPBE": [-4.9, -1.7, 0.5], "range": [1.8, 1.5, 1.3], "range_without_RPBE": [0.4, 0.3, 0.3]}}, "backward": {"rev-vdW-DF2_zero_point_change_to_the_top_eV": -0.03, "rev-vdW-DF2_prefactor_over_the_top_at_300_°C_per_s": "7.6e+12", "log10_rate_constant_per_s": {"rev-vdW-DF2": [-3.9, -1.0, 1.1], "r²SCAN+rVV10": [-5.3, -2.1, 0.1], "optB88-vdW": [-4.0, -1.0, 1.1], "RPBE": [-5.4, -2.2, 0.1], "range": [1.5, 1.2, 1.0], "range_without_RPBE": [1.4, 1.1, 1.0]}}}, "in_rev-vdW-DF2": {"apart": {"CH2C*": "C to 3 Ir; C to 1 Ir", "CH2*": "C to 2 Ir", "C*": "C to 3 Ir"}, "along_the_path": {"before": {"eV_against_the_top_on_the_structures_mesh": -1.3, "parting_C1–C2_Å": 1.47, "bonded": "C to 3 Ir; C to 1 Ir"}, "top": {"eV_against_the_top_on_the_structures_mesh": 0.0, "parting_C1–C2_Å": 2.39, "bonded": "C to 3 Ir; C to 1 Ir"}, "after": {"eV_against_the_top_on_the_structures_mesh": -0.19, "parting_C1–C2_Å": 3.68, "bonded": "C to 3 Ir; C to 1 Ir"}}, "at_the_top": {"bonds_to_the_slab_Å": {"C1–Ir(s)": [1.96, 1.96, 1.99], "C2–Ir(s)": [1.93]}, "own_bonds_Å": {"C2–H3": 1.1, "C2–H4": 1.1}, "bader_charge_e": -0.51, "bader_charges_e": {"C1": -0.45, "C2": -0.2, "H3": 0.07, "H4": 0.07}, "work_function_eV": {"clean": 5.53, "with_it": 5.33}, "d_band_centre_of_the_bonded_atoms_when_clean_eV": -2.17, "largest_move_of_a_slab_atom_Å": 0.13, "wavenumbers_cm-1": "210i 122 424 434 503 530 630 693 829 1311 2968 3070", "structure_Å": "C1 0.00 0.00 0.18; C2 -1.28 -1.57 1.43; H3 -1.77 -0.71 1.90; H4 -0.34 -1.88 1.90; Ir(s) -0.76 -0.93 -1.41; Ir(s) 1.79 -0.06 -0.61; Ir(s) -0.42 1.74 -0.61; Ir(s) -2.15 -2.64 0.08"}}, "run_times": ["a search for a fragment's poses with the learned potential PET-MAD (76 atoms): 189 s on 16 vCPUs (Intel Xeon).", "a search for a step's saddles with the learned potential PET-MAD (76 atoms): 876 s on 16 vCPUs (AMD EPYC).", "rev-vdW-DF2 search for a saddle and its ends in our DFT code, with the learned potential PET-MAD choosing the steps, 2 runs (76 atoms): 501 to 1,460 s each on 16 vCPUs (Intel Xeon).", "rev-vdW-DF2 relaxation of a slab in our DFT code (72 atoms): 37 s on 16 vCPUs (AMD EPYC).", "rev-vdW-DF2 single point on a slab in our DFT code, with a search for lower electronic states, 3 runs (72 to 76 atoms): 23 to 1,184 s each on 16 vCPUs (AMD EPYC, Intel Xeon).", "r²SCAN+rVV10 single point on a slab in our DFT code, with a search for lower electronic states, 2 runs (72 to 76 atoms): 120 to 162 s each on 16 vCPUs (AMD EPYC).", "optB88-vdW single point on a slab in our DFT code, with a search for lower electronic states, 2 runs (72 to 76 atoms): 48 to 77 s each on 16 vCPUs (AMD EPYC).", "RPBE single point on a slab in our DFT code, with a search for lower electronic states, 2 runs (72 to 76 atoms): 37 to 44 s each on 16 vCPUs (AMD EPYC).", "searches for saddles and their ends with a learned potential, and not DFT (76 atoms): 21 s on one shared H100.", "rev-vdW-DF2 force constants of an adsorbate by finite differences in our DFT code (76 atoms): 760 s on 16 vCPUs (Intel Xeon)."]}